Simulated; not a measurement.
{"formula": "TlFe2PdCl8", "space_group": "C2/m", "property": "band gap", "method": {"name": "HSE06, without phonons or spin–orbit coupling", "program": "dft", "known_error": "In our tests on 44 magnetic insulators of 3d metals, HSE06 missed the measured gap, mostly an edge of absorption, by 0.7 eV on average, and was usually too wide."}, "notes": ["Whether the gap is direct is judged in the zone of the magnetic cell, which is twice as large as the crystal's primitive cell and folds its bands.", "Spin–orbit coupling, which is left out, may narrow this gap.", "In our tests on 202 insulators with thallium, it took 0.15 eV off the gap in the median, and up to 1.0.", "The remaining notes are on the crystal's structure and ground state.", "r²SCAN+U+rVV10 can choose the wrong magnetic order, or give one to a crystal that really has none."], "values": {"band_gap_eV": 1.56, "gap_type": "indirect, but nearly direct", "least_direct_gap_eV": 1.58, "band_gap_with_spin_orbit_eV": null, "sizes_of_the_largest_moments_within_atomic_spheres_μB": {"Fe": 3.89, "Pd": 0.58, "Cl": 0.15}}, "structure": {"cell": {"a": 12.613, "b": 6.67, "c": 8.045, "beta": 111.33}, "sites": [["Tl", "2a", 0, 0, 0], ["Fe", "4i", 0.1933, 0, 0.6635], ["Pd", "2d", 0, 0.5, 0.5], ["Cl", "4i", 0.1867, 0, 0.3874], ["Cl", "4i", 0.3693, 0, 0.8512], ["Cl", "8j", 0.0969, 0.2548, 0.7253]], "relaxed_in": "r²SCAN+U+rVV10 (U = 2.5 eV on Fe)", "starting_structure": "a calculated one from the Alexandria database"}, "ground_state": {"method": "r²SCAN+U+rVV10", "program": "dft", "energy_above_hull_meV_per_atom": 104, "band_gap_eV": 0.83, "band_gap_with_spin_orbit_eV": 0.81, "magnetic_order": "antiferromagnetic"}, "notes_on_the_results": {"notes": ["HSE06 with spin–orbit coupling isn't set up here for magnets. The change that the coupling makes in r²SCAN+U+rVV10 would leave a gap of 1.54 eV, but what it does to this partly filled shell there needn't hold in HSE06."]}, "run_times": {"this_property": ["HSE06 single point with band energies (24 atoms, 15 k-points, bands at 7 k-points, spin-polarised): 2.7 min on 16 vCPUs (Intel Xeon)."]}}